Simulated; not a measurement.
{"material": "amorphous SiO₂/largely crystalline HfO₂ with an oxide layer of 50% Al and 50% Dy, at 3.6×10¹⁴ cations/cm²", "family": "thinner and thicker dipole layers between amorphous silica and largely crystalline hafnia", "design": {"dopant": "Al", "codopant": "Dy", "share": 50, "cations": 4}, "added_cations_1e14_per_cm2": {"Al": 1.81, "Dy": 1.81}, "method": "Learned potentials made this structure. NEP89 quenched the two films, and PET-MAD relaxed them, and then, with every mass set to 25 u, melted the middle of the stack at 5000 K, held it at 3200 K for 4.5 ps, cooled it to 1400 K in 9 ps and then to 100 K, and relaxed it. r²SCAN in our DFT code at 500 eV (PAW, Γ point, dipole correction) then relaxed it for up to 12 steps, towards 0.12 eV/Å. Atoms tagged 0 stayed where the potentials put them, and those tagged 2 moved as one body. The undoped stacks' and crystalline oxides' values were calculated beforehand in our DFT code, with the same PAW files. A threshold shift is the vacuum step of a blank, which is the same stack with a layer of HfO₂, less this stack's. The learned potential is poor for open 4f shells, so it melted Y in place of Dy, and only the DFT relaxation tells the two apart. There Dy is trivalent, with its 4f electrons held in the core, so their levels are left out of the gap. The blank's layer has as many cations as this one. What HSE06 adds to the blank is taken from a blank with eight. No cell was tested for whether bonds still join the silica to the hafnia.", "check_against_measurements": "At this dose the method failed its check. With La, Al and Y, mean shifts from the blank were 0.165 V off, where predicting no shift gives 0.166, though the three came out in the measured order. From the stack with no layer, which wasn't the check's zero, they were 0.05 V off. The measured values were interpolated or scaled from other doses, and the other elements and quantities are unchecked at this one. Measured with Al alone, in other stacks: +40 mV for each 10¹⁴/cm² (Suarez-Segovia et al., IEEE Electron Device Letters), and +0.12 V for 0.56 nm of its oxide (Zheng et al., IEEE Transactions on Electron Devices, 2022). Measured with Dy alone, in other stacks: about −0.25 V from a 1 nm cap, of which an unknown share reached the interface (Van Elshocht et al., Journal of Vacuum Science and Technology B 27, 209, 2009).", "limits": "There is no silicon channel, gate metal or fixed charge, and the layer was put at the interface by hand. The potentials have no explicit long-range electrostatics. PET-MAD's energies favour large dipoles more than r²SCAN's do, so it probably exaggerates differences between layers. The slab's free faces can set its gap. The melt's height is fixed by an assumed volume for each oxide, which the added thickness mostly repeats.", "note": "This is one small glass. Its step scatters from glass to glass by 0.6 to 1.2 V, depending on the layer, so only the mean of many is a prediction. A state's shares are as our DFT code divides it among the atoms, and another division would give other shares.", "caution": "Some of these results are doubtful; see the notes after them.", "zero_of_the_shifts": "The blank only adds HfO₂ to HfO₂, which should shift nothing, yet its vacuum step lies 0.21 ± 0.05 V from that of the stack with no layer, for an unknown cause. So the zero of these shifts is unsure by about that much, and those from the blank were mostly more negative than the measured ones. This layer's mean shift is negative from the blank and positive from the stack with no layer, so the calculation doesn't show which way it moves a threshold.", "threshold_shift_of_all_cells_V": {"mean": -0.112, "standard_error": 0.088, "cells": 124, "mean_from_the_stack_with_no_layer": 0.103}, "r2SCAN": {"vacuum_step_hafnia_less_silica_eV": -1.512, "slab_gap_eV": 3.909, "highest_filled_state_shares": {"Si": 0.0, "O": 0.95, "Hf": 0.05, "Al": 0.0, "Dy": 0.0}, "lowest_empty_state_shares": {"Si": 0.0, "O": 0.41, "Hf": 0.58, "Al": 0.01, "Dy": 0.0}, "threshold_shift_V": 0.069, "largest_force_left_eV_per_angstrom": 0.085, "dopants": {"Al": {"effective_coordination_number": 3.94, "oxygen_bond_angstrom": 1.755, "share_of_its_oxygens_on_Si": 0.5, "share_of_its_oxygens_on_Hf": 0.5}, "Dy": {"effective_coordination_number": 5.49, "oxygen_bond_angstrom": 2.252, "share_of_its_oxygens_on_Si": 0.42, "share_of_its_oxygens_on_Hf": 0.75}}, "Si_O_Si_bridges": 43, "oxygens_on_one_Si": 10, "O_O_bonds": 0}, "structure_from_the_learned_potentials": {"cell_angstrom": [10.5, 10.5, 28.0], "elements": "Si O O O O O O Si O Si O O Si O Si Si O O O O O O O Si O Si Si Si O Si O O Si O Si O O O Si Si O O O O O O Si Si O O O O O O Si Si O O O O O Si Si O O O O Si O Si O Si Hf O O Hf O O Hf Hf Hf O O Hf O O Hf O O O O O O Hf Hf O O Hf O O O O O O O O Hf O O Hf O O Hf Hf O O Hf O O O O O O Hf O Hf O O O Hf O O O Hf Hf Hf Hf O O O O O Hf Hf O Al Dy O O Al O O O Dy", "tags": "1110101010101110100110010101011000111110100101100001110011010011010000012111122211122211212122121112111211122212212212112221211112122121212122221111111111", "positions_angstrom": [[7.231, 4.198, 12.218], [3.447, 1.628, 9.642], [7.72, 5.475, 16.757], [4.388, 4.452, 6.303], [1.986, 10.394, 11.101], [7.135, 4.186, 6.236], [2.706, 2.238, 12.078], [8.097, 5.47, 6.611], [5.604, 4.268, 12.075], [2.338, 1.19, 6.047], [6.339, 1.276, 10.033], [5.652, 2.505, 7.68], [5.109, 7.884, 9.868], [7.461, 6.758, 10.034], [9.181, 6.412, 13.185], [0.326, 8.301, 8.672], [8.032, 8.63, 11.92], [5.387, 7.601, 8.28], [7.51, 8.94, 7.214], [6.854, 0.295, 12.324], [4.028, 5.987, 13.133], [2.685, 3.723, 8.015], [7.8, 0.941, 7.804], [1.94, 3.484, 11.336], [9.202, 10.196, 5.658], [5.926, 0.082, 11.047], [0.176, 9.542, 5.99], [2.092, 8.532, 14.083], [9.549, 5.746, 5.91], [3.144, 1.022, 11.128], [8.684, 7.608, 14.195], [5.148, 8.707, 6.018], [6.307, 1.23, 8.452], [0.181, 9.492, 7.604], [2.314, 8.806, 10.993], [7.695, 5.617, 13.066], [9.401, 8.369, 9.517], [5.006, 6.476, 10.703], [7.362, 5.252, 9.37], [5.132, 10.328, 6.275], [7.852, 3.052, 13.136], [1.743, 5.409, 6.075], [5.978, 4.854, 8.516], [9.614, 6.74, 11.658], [0.517, 6.892, 7.882], [3.1, 4.615, 11.065], [4.418, 5.338, 11.707], [0.481, 6.482, 6.308], [0.49, 7.967, 5.522], [2.345, 2.781, 5.589], [3.814, 0.568, 5.729], [6.085, 9.122, 10.338], [1.329, 8.218, 9.889], [0.771, 3.931, 12.297], [2.765, 4.144, 6.445], [6.256, 7.944, 6.95], [7.706, 4.277, 10.633], [3.693, 8.556, 10.219], [8.501, 5.274, 8.186], [4.459, 0.299, 11.655], [6.557, 0.323, 5.612], [7.849, 10.387, 6.543], [7.413, 9.527, 13.143], [2.17, 8.169, 12.479], [1.267, 0.123, 5.417], [1.278, 2.888, 9.938], [5.297, 0.058, 7.9], [2.272, 2.344, 8.76], [1.971, 1.234, 7.63], [5.749, 4.013, 7.126], [7.004, 6.656, 6.331], [8.621, 7.677, 10.739], [9.999, 2.195, 22.147], [1.882, 9.238, 17.205], [2.354, 7.377, 18.877], [8.834, 5.813, 18.299], [7.885, 2.341, 16.634], [3.601, 3.944, 22.574], [2.158, 7.443, 21.052], [4.749, 5.692, 22.14], [3.747, 5.68, 15.041], [2.168, 7.188, 15.099], [7.714, 7.396, 18.928], [9.997, 5.694, 22.156], [5.999, 5.693, 20.555], [6.041, 0.442, 22.522], [8.753, 1.9, 18.463], [2.9, 5.635, 17.032], [8.849, 7.446, 22.583], [6.204, 8.863, 14.042], [8.852, 0.451, 22.582], [7.36, 0.325, 18.837], [8.85, 3.943, 22.578], [4.747, 9.19, 22.146], [6.669, 9.014, 18.164], [0.748, 9.188, 20.571], [10.498, 2.632, 17.761], [1.307, 3.836, 16.806], [5.491, 4.688, 15.491], [0.792, 3.946, 22.52], [2.824, 0.508, 18.94], [5.11, 4.254, 18.465], [2.56, 3.983, 18.929], [3.276, 9.191, 20.758], [5.232, 2.102, 17.23], [7.501, 8.655, 16.454], [9.437, 9.055, 15.526], [8.528, 2.196, 20.758], [0.792, 0.444, 22.52], [7.414, 7.445, 21.049], [7.981, 3.93, 18.847], [3.6, 7.442, 22.573], [9.999, 9.194, 22.158], [3.972, 5.818, 18.752], [8.527, 9.197, 20.771], [3.273, 5.693, 20.757], [3.469, 9.131, 18.418], [0.755, 2.193, 20.565], [2.2, 4.368, 14.938], [0.238, 5.44, 17.568], [0.747, 5.697, 20.569], [3.279, 2.192, 20.764], [6.041, 3.949, 22.521], [3.805, 2.38, 18.494], [3.601, 0.441, 22.577], [1.332, 7.197, 17.021], [0.048, 3.206, 15.193], [4.92, 7.621, 18.622], [2.423, 2.143, 17.024], [7.415, 0.446, 21.054], [4.862, 7.297, 15.647], [8.526, 5.696, 20.768], [6.04, 7.439, 22.516], [6.398, 3.702, 16.993], [7.412, 3.946, 21.049], [0.918, 0.682, 17.549], [4.747, 2.193, 22.153], [9.948, 7.745, 17.028], [6.001, 2.199, 20.57], [3.348, 9.45, 14.507], [0.791, 7.445, 22.53], [6.002, 9.189, 20.564], [2.163, 3.942, 21.048], [2.164, 0.442, 21.05], [10.284, 5.702, 14.06], [4.849, 9.018, 15.258], [8.856, 1.932, 14.712], [0.626, 9.052, 14.47], [10.061, 0.432, 18.871], [0.728, 4.273, 13.964], [4.909, 9.624, 17.036], [10.03, 0.398, 16.158], [8.458, 10.274, 14.143], [6.869, 6.691, 15.121]]}, "structure_after_r2SCAN": {"cell_angstrom": [10.5, 10.5, 28.0], "elements": "Si O O O O O O Si O Si O O Si O Si Si O O O O O O O Si O Si Si Si O Si O O Si O Si O O O Si Si O O O O O O Si Si O O O O O O Si Si O O O O O Si Si O O O O Si O Si O Si Hf O O Hf O O Hf Hf Hf O O Hf O O Hf O O O O O O Hf Hf O O Hf O O O O O O O O Hf O O Hf O O Hf Hf O O Hf O O O O O O Hf O Hf O O O Hf O O O Hf Hf Hf Hf O O O O O Hf Hf O Al Dy O O Al O O O Dy", "tags": "1110101010101110100110010101011000111110100101100001110011010011010000012111122211122211212122121112111211122212212212112221211112122121212122221111111111", "positions_angstrom": [[7.269, 4.125, 12.127], [3.443, 1.637, 9.659], [7.864, 5.343, 16.558], [4.388, 4.452, 6.303], [2.026, 10.4, 11.173], [7.135, 4.186, 6.236], [2.674, 2.276, 12.071], [8.097, 5.47, 6.611], [5.647, 4.243, 11.948], [2.338, 1.19, 6.047], [6.354, 1.276, 10.034], [5.652, 2.505, 7.68], [5.095, 7.911, 9.844], [7.456, 6.704, 10.05], [9.259, 6.304, 13.096], [0.326, 8.301, 8.672], [8.091, 8.588, 11.841], [5.387, 7.601, 8.28], [7.51, 8.94, 7.214], [6.916, 0.259, 12.311], [4.085, 5.951, 13.018], [2.685, 3.723, 8.015], [7.8, 0.941, 7.804], [1.945, 3.505, 11.258], [9.202, 10.196, 5.658], [5.944, 0.092, 11.057], [0.176, 9.542, 5.99], [2.184, 8.404, 13.994], [9.549, 5.746, 5.91], [3.162, 1.049, 11.157], [8.764, 7.512, 14.078], [5.148, 8.707, 6.018], [6.307, 1.23, 8.452], [0.181, 9.492, 7.604], [2.338, 8.821, 10.966], [7.764, 5.527, 12.965], [9.378, 8.323, 9.457], [4.983, 6.494, 10.638], [7.37, 5.221, 9.354], [5.132, 10.328, 6.275], [7.874, 2.964, 13.032], [1.743, 5.409, 6.075], [5.978, 4.854, 8.516], [9.679, 6.674, 11.58], [0.517, 6.892, 7.882], [3.139, 4.582, 10.949], [4.45, 5.305, 11.595], [0.481, 6.482, 6.308], [0.49, 7.967, 5.522], [2.345, 2.781, 5.589], [3.814, 0.568, 5.729], [6.071, 9.123, 10.367], [1.299, 8.274, 9.901], [0.769, 4.013, 12.171], [2.765, 4.144, 6.445], [6.256, 7.944, 6.95], [7.765, 4.199, 10.558], [3.683, 8.618, 10.128], [8.501, 5.274, 8.186], [4.498, 0.366, 11.692], [6.557, 0.323, 5.612], [7.849, 10.387, 6.543], [7.475, 9.451, 13.066], [2.24, 8.075, 12.393], [1.267, 0.123, 5.417], [1.251, 2.868, 9.904], [5.297, 0.058, 7.9], [2.272, 2.344, 8.76], [1.971, 1.234, 7.63], [5.749, 4.013, 7.126], [7.004, 6.656, 6.331], [8.656, 7.608, 10.69], [10.217, 2.015, 21.934], [2.006, 9.061, 17.045], [2.522, 7.187, 18.685], [8.996, 5.674, 18.076], [8.052, 2.211, 16.42], [3.819, 3.764, 22.361], [2.376, 7.263, 20.839], [4.967, 5.512, 21.927], [3.868, 5.536, 14.899], [2.271, 7.035, 14.954], [7.875, 7.237, 18.733], [10.215, 5.514, 21.943], [6.217, 5.513, 20.342], [6.259, 0.262, 22.308], [8.928, 1.724, 18.238], [3.031, 5.468, 16.858], [9.067, 7.266, 22.369], [6.276, 8.755, 13.936], [9.07, 0.271, 22.369], [7.546, 0.149, 18.631], [9.068, 3.763, 22.364], [4.966, 9.01, 21.933], [6.795, 8.846, 18.018], [0.966, 9.008, 20.357], [10.674, 2.466, 17.584], [1.474, 3.66, 16.64], [5.627, 4.584, 15.326], [1.01, 3.766, 22.307], [3.004, 0.339, 18.735], [5.278, 4.075, 18.267], [2.74, 3.802, 18.718], [3.494, 9.011, 20.545], [5.405, 1.95, 16.981], [7.606, 8.48, 16.306], [9.523, 8.916, 15.433], [8.746, 2.016, 20.545], [1.01, 0.264, 22.307], [7.632, 7.265, 20.836], [8.142, 3.757, 18.628], [3.818, 7.262, 22.36], [10.218, 9.014, 21.944], [4.141, 5.643, 18.545], [8.745, 9.017, 20.558], [3.491, 5.513, 20.544], [3.604, 8.956, 18.233], [0.973, 2.014, 20.352], [2.3, 4.254, 14.766], [0.396, 5.259, 17.394], [0.965, 5.517, 20.356], [3.497, 2.012, 20.551], [6.26, 3.769, 22.308], [3.99, 2.204, 18.259], [3.819, 0.261, 22.364], [1.451, 7.021, 16.86], [0.183, 3.029, 15.026], [5.073, 7.452, 18.45], [2.601, 1.971, 16.809], [7.633, 0.266, 20.841], [4.937, 7.181, 15.525], [8.744, 5.516, 20.554], [6.258, 7.259, 22.303], [6.569, 3.56, 16.792], [7.63, 3.766, 20.836], [1.085, 0.518, 17.37], [4.966, 2.013, 21.94], [10.059, 7.551, 16.911], [6.22, 2.019, 20.357], [3.43, 9.335, 14.407], [1.009, 7.265, 22.317], [6.22, 9.009, 20.35], [2.381, 3.762, 20.835], [2.382, 0.262, 20.836], [10.311, 5.584, 14.027], [4.935, 8.904, 15.136], [8.975, 1.798, 14.507], [0.718, 8.907, 14.399], [10.253, 0.27, 18.706], [0.794, 4.188, 13.86], [5.04, 9.497, 16.895], [10.121, 0.261, 16.043], [8.551, 10.142, 14.063], [6.95, 6.577, 14.983]]}, "notes_on_the_results": {"known_limit": "Where our DFT code holds a lanthanide's 4f shell in the core, it uses pslibrary's PAW files with an added f projector. That projector was set by agreement with VASP, so a repeat in VASP isn't wholly independent. "}, "run_times": ["melt and quench of 2 cells with the learned potential PET-MAD, 64 runs (154 atoms): 1,965 to 4,939 s each on 4 vCPUs (AMD EPYC, Intel Xeon).", "r²SCAN relaxation in our DFT code, 126 runs (154 atoms): 100 to 594 s each on 16 vCPUs (AMD EPYC, Intel Xeon).", "HSE06 single point in our DFT code, 4 runs (154 atoms): 413 to 609 s each on 16 vCPUs (AMD EPYC)."]}